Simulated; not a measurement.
{"formula": "Ag2ZnGa", "space_group": "P4/mmm", "property": "plasma frequency and Fermi velocity", "method": {"name": "r²SCAN", "program": "The DFT code and BoltzTraP2 26.3.1", "known_error": "In our tests on 28 metals, its plasma frequencies missed the measured ones by 13% in the median and were mostly too high, most of all in the magnets Fe and FeSn, at 1.7 and 2.6 times the measured."}, "notes": ["BoltzTraP2 interpolated the bands from 720 irreducible k-points. The sums over the Fermi surface are at 300 K, without spin–orbit coupling. The plasma frequency is Drude's, unscreened. All electrons are taken to have one mean free path λ, which isn't calculated. Correlations that make electrons heavier are left out."], "caution": "The crystal's structure or ground state is in some doubt; see the notes after the results.", "structure": {"cell": {"a": 3.232, "c": 6.205}, "sites": [["Ag", "2g", 0, 0, 0.2402], ["Zn", "1c", 0.5, 0.5, 0], ["Ga", "1d", 0.5, 0.5, 0.5]], "relaxed_in": "r²SCAN", "starting_structure": "a calculated one from the Alexandria database"}, "values": {"plasma_frequency_eV": 7.96, "rms_fermi_velocity_1e5_m_per_s": 13.0, "resistivity_times_mean_free_path_1e-16_ohm_m2": 10.6, "lowest_plasma_frequency_eV": 7.61, "highest_plasma_frequency_eV": 8.13, "resistivity_times_mean_free_path_along_best_axis_1e-16_ohm_m2": 10.3, "resistivity_times_mean_free_path_along_worst_axis_1e-16_ohm_m2": 11.2}, "ground_state": {"method": "r²SCAN", "program": "dft", "energy_above_hull_meV_per_atom": 74, "magnetic_order": "none"}, "notes_on_the_results": {"notes": ["The plasma frequency is 8.13 eV in the ab plane and 7.61 along c, with a root mean square of 7.96. On their own k-mesh, these sums have 0.23 states per eV and atom at the Fermi level.", "The resistivity times λ is 10.3 × 10⁻¹⁶ Ω m² in the ab plane and 11.2 along c, with a harmonic mean of 10.6.", "The remaining notes are on the crystal's structure and ground state.", "Another structure of this formula, one from Alexandria in space group Imm2, lies 43 meV per atom below the crystal."]}, "run_times": {"this_property": ["r²SCAN single point with band energies, 5 runs (4 atoms, 648 k-points): from 11 s (bands at 126 k-points) to 18 s (bands at 720 k-points) on 4 vCPUs (Intel Xeon), summing to 67 s.", "BoltzTraP2, band interpolation and Boltzmann transport, 3 runs (4 atoms, 3 bands): from 7 s (126 irreducible k-points) to 14 s (720 irreducible k-points) on 4 vCPUs (AMD EPYC), summing to 28 s.", "Together these used 6.3 vCPU-minutes."]}}